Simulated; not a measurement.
{"formula": "NaMnTeO6", "space_group": "P-31c", "property": "refractive index and optical absorption", "method": {"name": "r²SCAN by independent particles, moved to HSE06's gap, without excitons, local fields, phonons or spin–orbit coupling", "program": "dft", "known_error": "Our tests don't cover a spectrum that fails its checks."}, "notes": ["HSE06 can hold up moments and open a false gap in a compound that is really a metal, as many with one d electron or a mixed valence are.", "Coordinates of k are in the reciprocal axes of the conventional cell.", "The remaining notes are on the crystal's structure and ground state.", "r²SCAN can choose the wrong magnetic order, or give one to a crystal that really has none."], "caution": "Some of these results are doubtful; see the notes after them.", "values": {"refractive_index_at_589_nm": null, "onset_of_direct_absorption_at_1_per_μm_eV": null}, "structure": {"cell": {"a": 5.025, "c": 10.287}, "sites": [["Na", "2b", 0, 0, 0], ["Mn", "2c", "1/3", "2/3", 0.25], ["Te", "2d", "2/3", "1/3", 0.25], ["O", "12i", 0.0102, 0.3845, 0.1468]], "relaxed_in": "r²SCAN", "starting_structure": "a calculated one from the Alexandria database"}, "ground_state": {"method": "r²SCAN", "program": "dft", "energy_above_hull_meV_per_atom": 102, "magnetic_order": "ferromagnetic", "kind_of_order_is_decided_in_this_method": false}, "notes_on_the_results": {"notes": ["The unshifted direct gap is under 0.15 eV. The dipoles grow as one over that gap, and a shift doesn't shrink them, so the absorption near the edge can be far too high. So none of the figures in these notes is given as a value.", "Optical spectrum by independent particles, in the DFT code with r²SCAN, without excitons, local fields, phonons or spin–orbit coupling. Every transition is moved up by 0.85 eV, which makes the least direct gap 0.98 eV, as in HSE06. That is also its band gap, to within 0.02 eV.", "The transition across r²SCAN's least direct gap, at a point near k = (0.39, 0, 0), is weak: its Kane energy 2|p|²/m is 0.08 eV, as a mean over polarisations (0.11 across c and 0.03 along c). That is summed over the 2 transitions within about 0.03 eV of the lowest. No transition at that point up to 3.0 eV higher has a mean Kane energy of 1 eV. But absorption is strong just above that gap, from transitions at other k-points, so this one doesn't describe the edge, which is given no Kane energy.", "Averaged over polarisations, absorption reaches 1 per μm (10⁴ cm⁻¹) at 0.98 eV, which is 0.02 eV above the band gap of 0.96 eV, and 10 per μm at 0.98 eV. At 589 nm (2.10 eV) it is 20 per μm.", "The polarisations' onsets lie close together: their spread, from where one reaches 1 per μm to where all do, is 0.03 eV.", "Up to 8 eV, the mean ε₂, smoothed by 0.1 eV, has peaks of 11 at 1.1 eV, 5.7 at 1.8 eV, 4.9 at 4.3 eV and 4.8 at 6.4 eV.", "With the ions held, the mean permittivity is 8.12 in the static limit, for a long-wave index of 2.85 and a birefringence of 1.120. At 589 nm the mean refractive index is 1.65 (1.50 across c and 2.01 along c), with a birefringence of 0.752. That photon's energy lies above the direct gap, so the index there is the real part of a complex one, and can change fast with the wavelength. The mean index doesn't rise from 656 nm to 486, where it is 2.16 and 1.70, so it has no Abbe number.", "Sunlight (AM1.5G) offers 50.7 mA/cm² above the band gap of 0.96 eV, of which a film 500 nm thick on a mirror, with no reflection at its front, absorbs 49.2. With only the radiative loss of a perfect absorber with that gap, the film's efficiency would be 30.2%.", "The shift exceeds the gap that it corrects, so the strength of the absorption near the edge is uncertain. In a magnet one shift for all transitions is crude, and those within an ion's own shell, which colour many such crystals, are missing. Its magnetic order, with its orbitals, has less symmetry than the given structure, and so adds to any difference between polarisations. Domains, or warmth, would average that part out. If p, d or f levels of Te form a band edge, spin–orbit coupling mixes them, which can brighten a weak or forbidden transition, though not one that parity forbids.", "The order of its spins splits polarisations that the given structure makes alike, so the spread of the onsets is unsure, and the birefringence may owe something to that order.", "The remaining notes are on the crystal's structure and ground state.", "The magnetic order is undecided, since the lowest states are too close to rank with confidence.", "A distortion to a lower symmetry strains the crystal by up to 1.8% and shifts atoms by up to 0.05 Å, which is averaged out in the structure that is given.", "Without a U, the gap in r²SCAN of a compound with moments on an open d shell can be several times too narrow."]}, "run_times": {"this_property": ["HSE06 single point with band energies, 3 runs (18 atoms, 30 k-points, spin-polarised): from 59 s (bands at 4 k-points) to 1.7 min (bands at 8 k-points) on 16 vCPUs (Intel Xeon), summing to 3.7 min.", "PBEsol+U single point, 6 runs (18 atoms, 12 k-points, spin-polarised): 10 to 15 s each on 4 vCPUs (Intel Xeon), summing to 78 s.", "PBEsol+U search for the lowest filling of the orbitals (18 atoms, 12 k-points, spin-polarised, light settings): 40 s on 4 vCPUs (Intel Xeon).", "r²SCAN single point with independent-particle optics (18 atoms, 384 k-points, 192-point k-mesh for the optics, 139 bands, k·p interpolation between the k-points, spin-polarised): 2.0 min on 16 vCPUs (Intel Xeon).", "r²SCAN single point with independent-particle optics (18 atoms, 384 k-points, 1 k-point for the optics, 31 empty bands, spin-polarised): 2.0 min on 16 vCPUs (Intel Xeon).", "Together these used 2.2 vCPU-hours."]}}